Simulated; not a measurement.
{"formula": "C4H8N10O2", "space_group": "P-1", "property": "spin–orbit splittings at the band edges", "method": {"name": "r²SCAN with spin–orbit coupling", "program": "dft", "known_error": "In our tests on 11 semiconductors with no atom heavier than tellurium, r²SCAN's split-off energies were typically 5% under the measured ones (in Carrier and Wei, arXiv:cond-mat/0403409), while its gaps are usually too narrow, and its spin splittings have had only one test against measurement (Sakano et al., arXiv:1205.3005)."}, "notes": ["The bands, and so the gap, were made self-consistent with spin–orbit coupling, with no atom moved.", "The crystal has an inversion, which with time reversal keeps every level twofold, so no band's spins are split.", "The remaining notes are on the crystal's structure and ground state.", "In a crystal of molecules, the gap in r²SCAN+rVV10 was typically 35 to 45% narrower than by G₀W₀ in our tests."], "values": {"r²SCAN_gap_without_the_coupling_eV": 2.17, "r²SCAN_gap_with_the_coupling_eV": 2.17, "valence_top_at": "Γ", "conduction_bottom_at": "Γ", "valence_spin_splitting_meV": 0, "valence_spin_splitting_coefficient_α_eV_Å": 0, "conduction_spin_splitting_meV": 0, "conduction_spin_splitting_coefficient_α_eV_Å": 0}, "structure": {"cell": {"a": 7.413, "b": 8.191, "c": 8.296, "alpha": 63.01, "beta": 72.63, "gamma": 82.6}, "sites": [["C", "2i", 0.022, 0.1757, 0.1916], ["C", "2i", 0.1247, 0.7576, 0.5636], ["C", "2i", 0.3343, 0.7688, 0.019], ["C", "2i", 0.4624, 0.696, 0.7784], ["H", "2i", 0.1094, 0.1918, 0.0548], ["H", "2i", 0.1613, 0.173, 0.7169], ["H", "2i", 0.1558, 0.3965, 0.6448], ["H", "2i", 0.2506, 0.7606, 0.1539], ["H", "2i", 0.2996, 1.0025, 0.4346], ["H", "2i", 0.4351, 0.3823, 0.7227], ["H", "2i", 0.4392, 0.1524, 0.786], ["H", "2i", 0.4593, 0.3071, 0.5582], ["O", "2i", 0.1745, 0.6793, 0.462], ["O", "2i", 0.4961, 0.6071, 0.6839], ["N", "2i", 0.0169, 0.2991, 0.2635], ["N", "2i", 0.1022, 0.9528, 0.6939], ["N", "2i", 0.118, 0.4552, 0.1915], ["N", "2i", 0.1894, 0.9142, 0.5447], ["N", "2i", 0.193, 0.2758, 0.7423], ["N", "2i", 0.2308, 0.4826, 0.0352], ["N", "2i", 0.3332, 0.6377, 0.9587], ["N", "2i", 0.3969, 0.2802, 0.6982], ["N", "2i", 0.4536, 0.8973, 0.8895], ["N", "2i", 0.466, 0.1449, 0.2606]], "relaxed_in": "r²SCAN+rVV10", "starting_structure": "a measured one from the Crystallography Open Database"}, "ground_state": {"method": "r²SCAN+rVV10", "program": "dft", "energy_above_hull_meV_per_atom": 317, "magnetic_order": "none"}, "notes_on_the_results": {"notes": ["Without the coupling, neither edge is a threefold level that lies clear of the other bands, so no split-off energy is given.", "The remaining notes are on the crystal's structure and ground state.", "Its volume ends 5% smaller than in the measured structure from which it began. The calculation leaves out thermal and zero-point expansion."]}, "run_times": {"this_property": ["r²SCAN single point, 2 runs (48 atoms): 6 s (3×3×3 k-mesh) and 10 s (100 k-points) on 16 vCPUs (AMD EPYC).", "r²SCAN single point with band energies, 2 runs (48 atoms, 3×3×3 k-mesh): 6 s (bands at 7 k-points) and 16 s (bands at 116 k-points) on 16 vCPUs (AMD EPYC).", "r²SCAN+SOC single point with band energies (48 atoms, 3×3×3 k-mesh, with a search for the band edges over many further k-points): 12 s on 16 vCPUs (AMD EPYC).", "Together these used 13 vCPU-minutes."]}}